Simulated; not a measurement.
{"formula": "Fe2Pd8Te", "space_group": "C2/m", "property": "magnetocrystalline anisotropy and orbital moments", "method": {"name": "r²SCAN with spin–orbit coupling, in the projected form, by second variation, summed by tetrahedra", "program": "dft", "known_error": "On 20 ferromagnetic metals in our tests, given their measured structures and orders, it had the measured easy direction for 16 and the anisotropy constant within a factor of two for 10, but another order can reverse its sign. r²SCAN has no unique form for spins that can tilt. On 60 random magnets with small cells, in the DFT code but with smearing, older PAW data and coarser k-meshes, the spin–orbit part in its multicollinear form, which we trust less, differed from the projected form's by a median of 21%, and had the other sign for 6. In the projected form, second variation came within 10% of self-consistent runs for 56 of the 58 of those that had both."}, "notes": ["These values belong to the calculated collinear order, which may well not be the real one, and another order would have others.", "The anisotropy is for 0 K, and includes the dipolar energy. We haven't tested the orbital moments against measurements.", "An element's sites are numbered as they come in the structure.", "The remaining notes are on the crystal's structure and ground state.", "r²SCAN can give a metal moments that are too large, or that the real one lacks, and can choose the wrong order."], "caution": "Some of these results are doubtful; see the notes after them.", "structure": {"cell": {"a": 13.947, "b": 4.048, "c": 6.178, "beta": 105.6}, "sites": [["Fe", "4i", 0.2798, 0, 0.3462], ["Pd", "4i", 0.1007, 0, 0.4685], ["Pd", "4i", 0.1802, 0, 0.9247], ["Pd", "4i", 0.3416, 0, 0.7724], ["Pd", "4i", 0.4558, 0, 0.2669], ["Te", "2a", 0, 0, 0]], "relaxed_in": "r²SCAN", "starting_structure": "a calculated one from the Alexandria database"}, "values": {"anisotropy_constant_MJ_per_m3": 0.023, "anisotropy_energy_meV_per_magnetic_atom": 0.012, "easy_axis": "[−0.07 0 1]", "hard_axis": "[1 0 0.94]", "direction_is_clear_of_the_k_point_error": false, "spin_magnetisation_T": 0.58, "orbital_moments_μB": {"spins along [−0.07 0 1]": {"Fe": 0.052, "Pd1": 0.025, "Pd2": 0.021, "Pd3": 0.03, "Pd4": 0.016}, "spins along b": {"Fe": 0.052, "Pd1": 0.022, "Pd2": 0.021, "Pd3": 0.033, "Pd4": 0.016}}}, "ground_state": {"method": "r²SCAN", "program": "dft", "energy_above_hull_meV_per_atom": 39, "magnetic_order": "ferromagnetic", "kind_of_order_is_decided_in_this_method": false}, "notes_on_the_results": {"notes": ["Spin–orbit coupling is added to the collinear state by second variation. In r²SCAN the spin moments within atomic spheres are Fe 3.51, Pd1 0.20, Pd2 0.19, Pd3 0.28, Pd4 0.12 μB.", "The easiest direction comes out as [−0.07 0 1]. Spins along b cost 0.0121 meV per magnetic atom more, and along [1 0 0.94], the hardest, 0.1945. The barrier between the first two is K = 0.023 MJ/m³, to within about 0.053 from the k-points and how they are summed. K is too near its error, so which direction is easier isn't settled.", "In meV per magnetic atom, the energy along b less that along [−0.07 0 1] is made of −0.0300 from spin–orbit coupling in second variation with smearing, +0.0519 from removing the smearing and −0.0098 from the dipolar fields between the atoms (without a sample's shape). Half the change in each element's spin–orbit energy is Fe −0.0068, Pd −0.0725, Te +0.0489. That splits what two elements cause together equally between them, and would add up to the first part if second order were exact. The shares leave out what removing the smearing adds, so they are at best a rough guide to which element causes the anisotropy.", "Orbital moments are means over a site's atoms, projected on orthogonalised (Löwdin) atomic orbitals, in second variation, and positive where parallel to the atom's spin.", "The anisotropy field 2|K|/M would be 0.100 T and the hardness 0.29, but no field, magnetic hardness or energy product is given as a value, since K's sign isn't settled.", "The elements' parts nearly cancel, so second variation may be far off a self-consistent result.", "The dipolar part is summed over the spin density of the run without spin–orbit coupling. It leaves out each atom's field on itself, taking an atom to be all the points that lie nearest to it. With touching spheres as the atoms, it would be −0.0097 meV per magnetic atom, in place of −0.0098.", "In its projected form, r²SCAN sees the spin density only along the direction that is being tested, so a tilt of the spins away from that direction has no exchange field.", "The finest k-mesh has 1,944 points. The directions' energies are summed on it by tetrahedra, which have no smearing but converge more slowly with the k-mesh. The density, the spin and orbital moments and the elements' shares have a Gaussian smearing of 0.1 eV. The PAW data and the cutoff, of 561 eV, are the defaults of the DFT code.", "The remaining notes are on the crystal's structure and ground state.", "The magnetic order is undecided, since the lowest states are too close to rank with confidence."]}, "run_times": {"this_property": ["r²SCAN single point (11 atoms, 243 k-points, spin-polarised): 30 s on 8 vCPUs (Intel Xeon).", "NumPy and SciPy, dipolar sum over the spin density: 4 s on 8 vCPUs (Intel Xeon).", "r²SCAN single point with force-theorem magnetic anisotropy, continued from the converged state (11 atoms, 243 k-points, 1,944-point k-mesh for the non-self-consistent bands, spin-polarised): 5.0 min on 8 vCPUs (Intel Xeon).", "Together these used 45 vCPU-minutes."]}}